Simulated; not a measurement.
{"formula": "Cs2CuH4F10", "space_group": "P2_1/c", "property": "magnetic ordering temperature, exchange couplings and magnons", "method": {"name": "r²SCAN fit to collinear orders' energies, with a classical Monte Carlo", "program": "The DFT code and UppASD 6.0.2", "known_error": "Our tests had too few crystals with such spins to give its error."}, "notes": ["These values belong to the calculated collinear order, which may well not be the real one, and another order would have others.", "The couplings are from the energies of collinear orders, with the relaxed crystal held. 13 runs were made, in cells of up to 68 atoms. The k-meshes have 18 to 36 points.", "The Curie–Weiss temperature is much rougher than an ordering temperature, and can have the wrong sign where couplings compete.", "With the same couplings, quantum spins S would have mean-field and Curie–Weiss temperatures (S + 1)/S times as large as these classical ones.", "The remaining notes are on the crystal's structure and ground state.", "r²SCAN can choose the wrong magnetic order, or give one to a crystal that really has none."], "caution": "Some of these results are doubtful; see the notes after them.", "values": {"curie_temperature_K": null}, "structure": {"cell": {"a": 7.68, "b": 6.835, "c": 10.399, "beta": 115.71}, "sites": [["Cs", "4e", 0.3577, 0.2231, 0.835], ["Cu", "2a", 0, 0, 0], ["H", "4e", 0.1775, 0.6099, 0.0052], ["H", "4e", 0.2274, 0.6996, 0.7643], ["F", "4e", 0.0114, 0.7492, 0.4428], ["F", "4e", 0.0475, 0.592, 0.6847], ["F", "4e", 0.2501, 0.0229, 0.0579], ["F", "4e", 0.2811, 0.5165, 0.0409], ["F", "4e", 0.3511, 0.7378, 0.3195]], "relaxed_in": "r²SCAN", "starting_structure": "a guess, made by putting other elements into another crystal's structure, and relaxing or resizing it with learned potentials"}, "ground_state": {"method": "r²SCAN", "program": "dft", "energy_above_hull_meV_per_atom": 0, "magnetic_order": "ferromagnetic", "kind_of_order_is_decided_in_this_method": false}, "notes_on_the_results": {"notes": ["This fit gave KCuF₃ five times its measured temperature, so with spins on Cu none of the figures below is given as a value.", "They are fitted to E = −Σ J e·e over pairs of unit vectors, so a positive J favours parallel spins. There are 4 couplings, out to 7.9 Å, which take in those of longer bonds. Of the couplings, 1 is too small to tell from none, and taken as none. The fit misses the energies by 0.00 meV per spin, where those energies span 0.09 meV per spin. The spins are Cu 1.0 μB, by the orders' net moments. One of the orders lies 0.07 meV per spin below the calculated order.", "The chief couplings in meV, each with the first atom's number of such neighbours: Cu–Cu −0.02 (4 at 6.22 Å), 0.00 (2 at 7.68 Å), 0.00 (4 at 7.94 Å).", "All of one atom's couplings add up to: Cu −0.05 meV.", "Cooled in UppASD, the model ends in another collinear order, 0.07 meV per spin below this order. In that state the Cu–Cu pairs at 6.22 Å that are parallel in this order have a mean cosine of −1.00, and the Cu–Cu pairs at 7.68 Å that are parallel in this order have a mean cosine of −1.00.", "In a classical Monte Carlo (UppASD) the cooled state orders at 0.22 K, against 0.32 K in mean field. That state isn't the collinear order that was calculated. The Curie–Weiss temperature is −0.20 K for these classical spins.", "The remaining notes are on the crystal's structure and ground state.", "The magnetic order is undecided, since the lowest states are too close to rank with confidence.", "The gap depends on the order: in r²SCAN and on the same k-points, another state, with opposed spins and no net moment, has a gap that is 0.12 eV wider.", "Without a U, the gap in r²SCAN of a compound with moments on an open d shell can be several times too narrow."]}, "run_times": {"this_property": ["r²SCAN single point, 13 runs (spin-polarised): from 29 s (34 atoms, 36 k-points) to 79 s (68 atoms, 24 k-points) on 16 vCPUs (Intel Xeon), summing to 9.5 min.", "UppASD, classical Heisenberg Monte Carlo temperature scan with the model's ground state (2 spins and 10 couplings per cell, supercells of some thousands of spins): 18 s on 16 vCPUs (Intel Xeon).", "Together these used 2.6 vCPU-hours."]}}